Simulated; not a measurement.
{"formula": "Sr2PtGa7", "space_group": "P-4m2", "property": "Bader charges", "method": {"name": "r²SCAN, with Bader's analysis of the density", "program": "our DFT code", "known_error": "In our tests on over 100 crystals, our DFT code's and VASP's mean charges of an element differed by 0.01 e in the median, and by about 0.3 e at most, in perchlorates, where our DFT code's match a calculation with all the electrons."}, "notes": ["Sites are numbered by element in the order of the structure's list, and are given only where an element's atoms differ by 0.05 e or more.", "A Bader charge is not an oxidation state: in a salt it's usually smaller, and in an alloy it also counts how the atoms share the space.", "Our own script averages the atoms' charges, and gives any maximum of the density on a bond between two like atoms of a non-metal or metalloid to those atoms.", "Electrons between the atoms, as in an electride, count as an atom's unless the density has a maximum there.", "The values leave out spin–orbit coupling."], "values": {"mean_charges_e": {"Sr": 1.38, "Pt": -1.24, "Ga": -0.22}, "charges_of_unlike_sites_e": {"Ga1": -0.05, "Ga2": -0.22, "Ga3": -0.22, "Ga4": -0.47, "Ga5": -0.05}, "mean_basin_volumes_Å3": {"Sr": 18.8, "Pt": 26.2, "Ga": 20.1}}, "structure": {"cell": {"a": 4.352, "c": 10.796}, "sites": [["Sr", "2g", 0, 0.5, 0.2457], ["Pt", "1a", 0, 0, 0], ["Ga", "1b", 0.5, 0.5, 0], ["Ga", "1c", 0.5, 0.5, 0.5], ["Ga", "1d", 0, 0, 0.5], ["Ga", "2g", 0, 0.5, 0.6358], ["Ga", "2g", 0, 0.5, 0.8734]], "relaxed_in": "r²SCAN", "starting_structure": "a calculated one from the Alexandria database"}, "ground_state": {"method": "r²SCAN", "program": "our DFT code", "energy_above_hull_meV_per_atom": 47, "magnetic_order": "none"}, "run_times": {"this_property": ["Our DFT code, r²SCAN single point with Bader charges (10 atoms, 432 k-points): 44 s on 4 vCPUs (AMD EPYC)."]}}